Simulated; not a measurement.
{"film": "WSi2", "face": "tetragonal WSi₂(112)", "precursor": "WCl6", "co_reactants": ["SiH3N(CH3)2"], "about": "A calculated cycle of thermal atomic layer deposition (ALD), in growth on one face of the film itself, so it says nothing of nucleation on another material. Its values are calculated, and use a measurement only where they say so. The precursor and the process may never have been tried, and volatility wasn't calculated. * marks an adsorbed species, (g) a gas and (s) a solid. Formulas show which atoms are joined, and no multiple bonds.", "caveat": "In rev-vdW-DF2's tests of this slab with Cl, CO and an adatom, a finer k-mesh than the energies' moved an energy of adsorption by up to 0.005 eV (0.3%), a wider cell (where the site was the same) by 0.04 eV (2.4%), and more held layers by 0.09 eV (5.5%), where the percentages are of those energies' mean size. Its outer atoms shift off their symmetric places, in patterns that lie within 0.02 eV a cell of one another. The film is taken to be this form of the crystal, though it may grow in another, or be amorphous.", "series": ["Thermal ALD on tetragonal WSi₂(112) with SiH3N(CH3)2, in which the metal's precursor changes", "Thermal ALD on tetragonal WSi₂(112) from WCl6, in which the co-reactant changes", "Thermal ALD from WCl6 and SiH3N(CH3)2, in which the film or its face changes"], "conditions": "WCl6 at 10 Pa for 2 s, then SiH3N(CH3)2 at 100 Pa for 10 s, each followed by 5 s in vacuum.", "method": {"slab": "The slab was cut from the crystal at rev-vdW-DF2's lattice (a = 3.226, c = 7.858 Å), and is 8.4 Å thick, with its lowest 57% of atoms held and Si outermost. In rev-vdW-DF2 it had the lowest surface energy of 19 endings of 9 low-index faces that aren't polar, each in its smallest cell, at chemical potentials midway between those of the film's equilibria with its two neighbouring solids.", "dft": "Plane-wave PAW DFT in our DFT code. Each adsorbed fragment and each step was calculated alone on a slab about 11 to 14 Å wide. Learned potentials proposed poses and paths, and rev-vdW-DF2 gave the structures and the adsorbates' harmonic vibrations. r²SCAN+rVV10, optB88-vdW and RPBE are single points on those. optB88-vdW is close kin to rev-vdW-DF2, so their agreement shows little. RPBE has no dispersion, and can leave a molecule unbound on those structures, which acts as a false barrier to its landing, so its kinetics means little for bulky precursors.", "network": "The steps were listed by rule: the loss of each ligand, the scissions of small fragments, chosen transfers of H and of ligands, and the ways to volatile products. A step outside that list may be faster. A metal complex or silane that any of our cycles doses is taken only in the pose in which it lands, even where a step makes it on the face. Some have a form that is lower by 0.2 to about 2 eV, so such a step can be far too slow. A larger ligand breaks down only by the one or two routes that a rough search with the learned potential PET-MAD found easiest, and takes H in one order. That choice matters: for one Ru precursor, adding other cycles' carbon fragments cut the growth 7 to 600 times, and the precursor's own deposition thousands of times.", "rates": "Harmonic transition-state theory, on the adsorbates' own modes less a saddle's lowest, with those under 50 cm⁻¹ raised to that, and ideal gases with their full entropy. There's no tunnelling, and equivalent paths count once. Diffusion and a molecule's landing in its adsorbed state are assumed to have no barrier. An atom joins or leaves a solid, with no barrier, as a bare adatom. On a flat face a lone one usually lies well above the solid, so the last ligand may leave more easily at a real step or island. A metal atom can also do so with one of the face's O, as at a kink, and in a further run with one halogen. Either can give etching, which may or may not be real. Where DFT's layers of a compound film's own elements, or of Al or Zn, gather into islands, atoms also pass straight between those and the solids, which can speed etching as well as growth, though a step's values are a lone adatom's. Other atoms first have to leave theirs.", "simulation": "Our own mean-field rate equations, with 15 sites a nm² and nothing fitted to measurements, ran from the clean face for up to 100 cycles. Residues can go on building up for thousands, so even a growth that isn't marked as still changing may later fall, or stop. By-products never return, one with a metal, Si or B but no C or H leaves no faster than its vapour pressure in that functional allows (where it isn't also a reactant, and the calculated solids and 100 Pa of O2 can make it up; RPBE's is often many powers of ten above the others', and can give false etching), and the face keeps its structure. In a cycle, residues stay on top and block the face, and a solid that their chemical potentials favour is only noted. The precursor was also run by itself, on the steps that all its cycles on this face share, and once more with its metal's carbides, nitrides, oxides and phosphides free to grow and one atomic layer of the film within reach. Any carbon of its own can also become graphite, with no barrier, in a third such run, and in no other. In those three its own O, and its N except on a nitride, are crowded as its other fragments are. No other solid has a surface of its own, so the model can miss the growth of an oxide that ends a real window. The cycles ended sooner only where they repeated exactly, or were very slow to integrate. Any others are marked as still changing if their deposit varied by over 5% plus 0.005 atoms a nm² in the last 30, unless they swing. A swing's mean can depend on the time steps. The metal and each calculated compound of the film's two elements can grow, with no barrier to nucleation or to mixing, though a bare metal atom reaches a compound only through its pure solid, and one atomic layer of the earlier film can react in each cycle, or in the whole of a reactant's run by itself. Many windows rest on that depth. Si or B that nothing takes up stays adsorbed, so its dose limits itself by assumption. Bare foreign adatoms that are under 1e-20 a site name no solid, unless the face also holds islands of them, or bare carbon chains.", "crowding": "A fragment's binding weakens as in DFT's layers of it, or of one with the same two or more atoms other than H, and steeply beyond the densest, which a small cell can make too sharp for a large ligand. Any other, and NH3, is raised by the layer's spreading pressure times its van der Waals footprint, and if it's volatile by at most its binding. Any attraction in DFT's layers is left out, unless single atoms gather into islands. A gas with a calculated vapour pressure counts as volatile above 1e-4 Pa, a sharp switch that can itself start or stop the growth. Only this cycle's own layers lend their curves, so another cycle on this face may crowd the same fragment differently. A molecule that may lie on top of the layer takes almost no room, so one that evaporates slowly can pile up past a layer. A metal complex's saddle is raised as its reactants are, and any other by the mean of its two sides. There are no hydrogen bonds between unlike species, so NH3 and H2O are hindered too much. In 5678 of our rev-vdW-DF2 calculations of a fragment or a saddle in a layer of another, made after this rule was chosen, the mean rise was 0.52 eV, and 0.80 eV by this rule, whose mean error was 0.50 eV (77% of the rises' mean size). 40% of those layers were of O, CO, Cl or F, and 75% on pure metals. A full layer can jam, since a step's products need their whole size in it, which can give a false lack of growth. Growth can be very sensitive to those sizes: making one residue 7% smaller cut one cycle's a hundredfold, and giving fragments that differ only in H their own sizes, in place of one, moved some onsets by over 200 K, in several functionals alike. The model also assumes that H crowds only H, that bare metal atoms crowd only each other, that a co-reactant's own O, N, halogen, Si, B, Al or Zn species crowd only each other (but for O beside a halide or oxide precursor), and that all the rest crowd each other. In DFT's layers those groups do crowd each other. The assumption stands in for a real layer's defects and for reactions on top of it, so the groups' amounts can add up to more than a real face holds. One further run has a single group. Where a layer was calculated in two cells, and its lone fragment binds more strongly in the wider one than in the narrower, that gain is left out, as is any smaller repulsion."}, "checks_against_measurements": ["This model missed our pass mark against published processes (70% of each outcome right, and temperatures within 50 K, better than guessing their median and 75% in order). So did an earlier version, whose cases guided its changes. It ran at its own doses, on flat faces, and is fitted to no case, but wasn't built blind to any. Growth counted, self-limited or not, at any temperature that the paper tried, unless one foreign solid stayed favoured. The figures are rev-vdW-DF2's. Its new cases are too few for a pass. Of 6 processes that grew the metal, it grew it in 3, but all of those are just old cases with one more dose. In 6 that grew an oxide or a nitride, it grew no metal, but nothing else either. For 7 precursors, its temperatures of decomposition were a mean 219 K from the published ones (42% of the absolute temperature; +162 K with its sign), or 120 K (23%; +40 K) if their carbon can become graphite, against 85 K for guessing their median. Many of the published ones are only upper bounds, and one is disputed. On the old cases, which are no test of the changes, it grew the metal in 19 of the 24 that did (RPBE in 4, and rev-vdW-DF2 in 2 if every adsorbate crowds every other), and wrongly in 3 of the 11 that didn't. It was off by 78 K (16%; +58 K) in 18 lowest reported temperatures of growth, against 47 K for guessing, and by 267 K (50%; +255 K) in 8 of decomposition, or 126 K (24%; +37 K) with graphite, against 86 K. Temperatures outside 50 to 650 °C count as those ends, and without graphite 9 of the 15 precursors didn't decompose below 650 °C. Most of the processes that grew the metal burn the ligands of Ru, Rh or Ir, and none confirms the model's growth from a chloride, or of a silicide or an aluminide.", "Against the tabulated enthalpies of 26 whole reactions of 12 precursors (halides, carbonyls and RuO₄), for each molecule of precursor, the mean absolute error was 1.57 eV (47% of the mean size) in rev-vdW-DF2, 1.59 (47%) in r²SCAN+rVV10, 1.94 (57%) in optB88-vdW and 1.76 (52%) in RPBE. Every one was too far uphill in every method, so the methods' spread doesn't show this error. VASP repeated three of them in all but RPBE, and was a further 0.05 to 0.36 eV uphill (2% to 13% of the error). In rev-vdW-DF2, 93 differences between them of over 0.3 eV (5.1 on average) were 15% off, and 95% had the right sign. So rev-vdW-DF2 missed our pass mark (0.5 eV and 15%). For 3 that burn two precursors' ligands, the mean absolute error was 5.53 eV (8.9% of the mean size) in rev-vdW-DF2, 4.46 (7.1%) in r²SCAN+rVV10, 5.67 (9.1%) in optB88-vdW and 4.88 (7.8%) in RPBE. So rev-vdW-DF2 missed our pass mark (the same).", "Against 15 barriers of small molecules on Ru, Rh, Ir and NiAl, derived from measurements (three are those of functionals that match molecular beams, one of them RPBE), the mean absolute error was 0.41 eV (46% of the mean size) in rev-vdW-DF2, 0.50 (55%) in r²SCAN+rVV10, 0.35 (39%) in optB88-vdW and 0.16 (18%) in RPBE. On average rev-vdW-DF2 put the 7 from the gas 0.56 eV (77%) too low, the 5 splittings on the surface 0.29 eV (31%) too low and the 3 recombinations 0.28 eV (22%) too high. In rev-vdW-DF2, 29 differences between them of over 0.2 eV (0.87 on average) were 58% off, and 86% had the right sign. So rev-vdW-DF2 missed our pass mark (0.2 eV and 25%, with differences under 50% off and 85% right in sign). RPBE met it. Trends between faces are barely tested. No measured case had a halogen, a precursor or a large ligand, or was on Mo or a silicide.", "Against 9 binding energies of H, O and small molecules on Ru, Rh and Ir, derived from measurements, the mean absolute error was 0.33 eV (29% of the mean size) in rev-vdW-DF2, 0.49 (43%) in r²SCAN+rVV10, 0.33 (29%) in optB88-vdW and 0.29 (25%) in RPBE. In rev-vdW-DF2, all of them were too strong. RPBE's error is mostly that of NH₃ and two alkanes, which it binds too weakly or not at all. In rev-vdW-DF2, 7 differences between them of over 0.2 eV (0.61 on average) were 25% off, and 100% had the right sign. So rev-vdW-DF2 missed our pass mark (0.2 eV and 25%, with differences under 50% off and 85% right in sign). Trends between faces are barely tested. No measured case had a halogen, a precursor or a large ligand, or was on Mo or a compound."], "this_network": {"fragments": 72, "steps": {"with a saddle": 108, "with no saddle on their lowest proposed path": 4, "with an estimated top": 3, "dropped, since a fragment of theirs falls apart by itself": 1}, "layers": 17}, "how_steps_are_given": "Each functional's list is the reaction energy and the barrier (electronic, in eV), and log10 of the rate constant per second at 200, 300 and 400 °C. All are for the bare face, and count from reactants that lie apart, so crowding changes them. A rate is the constant times each reactant's coverage, and a landing's is for one site at its dose's pressure. The bonds and the prefactor are rev-vdW-DF2's, and the prefactor goes with the electronic barrier at 300 °C. The lists of fastest steps rank only scissions, chosen transfers and desorption, and not additions or most other reverse steps, which may be faster.", "cycle": {"simulation": "rev-vdW-DF2's at 325 °C", "outcome": "self-limited growth; a dose converts or removes nearly all of the main solid within reach, so the amounts may depend on that assumed depth", "its last cycle's balance for each W atom, to two figures, without traces but with side reactions, which an endless supply of gas can make huge": "56 WCl6(g) + 29 SiH3N(CH3)2(g) → WSi2(s) + 52 WCl5(g) + 3.1 WCl4(g) + 4.8 SiCl4(g) + 7.6 HN(CH3)2(g) + 0.22 SiH2Cl2(g) + 22 CH3NCH2(g) + 20 SiCl2(g) + 1.5 SiH3Cl(g) + 0.26 Cl2(g) + 47 H2(g) + 1.7 HCl(g)", "doubt": "For its gases to leave at 325 °C, the model's crowding has to weaken their binding: WCl4's by at least 3.2 eV and Cl2's by at least 2.8 eV. On a real face they may stay, or react in another way.", "route": "One closed route along that cycle's net flows, for one unit of WSi2. Others run beside it, so its net reaction needn't be the balance.", "net": {"reaction": "WCl6(g) + 5 SiH3N(CH3)2(g) → WSi2(s) + 5 HN(CH3)2(g) + 3 SiCl2(g) + 5 H2(g)", "electronic energy, and free energy at 200, 300 and 400 °C with each gas at 1 bar, in eV": {"rev-vdW-DF2": [0.67, -3.71, -4.62, -5.51], "r²SCAN+rVV10": [1.35, -3.04, -3.94, -4.84], "optB88-vdW": [1.51, -2.88, -3.78, -4.68], "RPBE": [-0.11, -4.5, -5.41, -6.3]}, "agreement": "The functionals agree on the sign at 300 °C, where they differ by up to 1.63 eV, or 37% of its mean size.", "by_other_methods": {"about": "Enthalpy at 298 K, partly from measurement. The gases and the solid's free atoms are in each method, in Gaussians, with rev-vdW-DF2's vibrations. The atoms condense by their elements' measured enthalpies of sublimation (CRC Handbook, 2000), and a compound forms from its elements in rev-vdW-DF2. It has no spin–orbit coupling, whose lowering of a heavy atom would put deposition further downhill. No rate or simulation uses it. Against the tabulated enthalpies of 12 reductions of gaseous halides and oxides by H₂, the mean absolute error was 0.46 eV (20% of the mean size) in ωB97M-V, 0.55 (23%) in ωB97M(2) and 0.35 (15%) in CCSD(T). So ωB97M-V missed our pass mark (0.5 eV and 15%). On the 26 reactions by which the slabs' methods were checked, the mean absolute error was 0.72 eV (21% of the mean size) in ωB97M-V, 0.85 (25%) in ωB97M(2) and 0.32 (9.4%) in CCSD(T). On the 3 that burn ligands, the mean absolute error was 1.68 eV (2.7% of the mean size) in ωB97M-V, 1.68 (2.7%) in ωB97M(2) and 0.32 (2.1%) in CCSD(T) (on the 1 that gave a value). No scored case had Rh or Ir.", "enthalpy_at_25_°C_eV": {"CCSD(T)": -0.01, "ωB97M-V": -0.5, "ωB97M(2)": 0.53}}}, "doses": [{"dose": "WCl6", "sum": "WCl6(g) + 3 Si* → W(s) + 3 SiCl2(g)", "steps": [{"step": "WCl6(g) → WCl6*", "rev-vdW-DF2": [-2.27, 0.0, 3.6, 3.6, 3.5], "r²SCAN+rVV10": [-2.83, 0.0, 3.6, 3.6, 3.5], "optB88-vdW": [-2.41, 0.0, 3.6, 3.6, 3.5], "RPBE": [-1.3, 0.0, 3.6, 3.6, 3.5]}, {"step": "WCl6* → WCl5* + Cl*", "rev-vdW-DF2": [-1.6, 0.03, 12.2, 12.3, 12.3], "r²SCAN+rVV10": [-1.64, 0.01, 12.4, 12.4, 12.4], "optB88-vdW": [-1.46, 0.02, 12.3, 12.4, 12.4], "RPBE": [-1.09, 0.0, 12.9, 12.9, 12.8], "bonds_at_the_saddle": "W–Cl 3.24 Å", "log10_prefactor": 12.5}, {"step": "WCl5* → WCl2* + 3 Cl*", "note": "In DFT further bonds parted beyond its top. No minimum was found for WCl4*, whose pieces stand for it.", "rev-vdW-DF2": [-3.22, 0.1, 11.9, 12.1, 12.2], "r²SCAN+rVV10": [-3.45, 0.07, 12.1, 12.3, 12.4], "optB88-vdW": [-3.14, 0.08, 12.0, 12.2, 12.3], "RPBE": [-3.73, 0.0, 13.0, 13.1, 13.1], "bonds_at_the_saddle": "W–Cl 3.26 Å", "log10_prefactor": 12.9}, {"step": "WCl2* → WCl* + Cl*", "rev-vdW-DF2": [-0.38, 0.02, 12.2, 12.3, 12.3], "r²SCAN+rVV10": [-0.39, 0.02, 12.2, 12.3, 12.3], "optB88-vdW": [-0.41, 0.01, 12.4, 12.4, 12.4], "RPBE": [-0.55, 0.0, 12.8, 12.7, 12.7], "bonds_at_the_saddle": "W–Cl 2.98 Å", "log10_prefactor": 12.5}, {"step": "WCl* → W* + Cl*", "rev-vdW-DF2": [0.96, 1.38, -2.3, 0.3, 2.1], "r²SCAN+rVV10": [1.02, 1.53, -3.9, -1.0, 1.0], "optB88-vdW": [0.95, 1.37, -2.2, 0.3, 2.1], "RPBE": [0.99, 1.49, -3.5, -0.7, 1.2], "bonds_at_the_saddle": "W–Cl 3.04 Å", "log10_prefactor": 12.4}, {"step": "Cl* + Si* → SiCl*", "times": "3", "rev-vdW-DF2": [0.58, 0.9, 2.6, 4.3, 5.5], "r²SCAN+rVV10": [0.56, 0.95, 2.1, 3.9, 5.1], "optB88-vdW": [0.51, 0.86, 3.1, 4.7, 5.8], "RPBE": [0.59, 0.98, 1.8, 3.6, 4.9], "bonds_at_the_saddle": "Si–Cl 2.27 Å", "log10_prefactor": 12.2}, {"step": "SiCl* + Cl* → SiCl2*", "times": "3", "rev-vdW-DF2": [0.26, 0.55, 6.5, 7.6, 8.3], "r²SCAN+rVV10": [0.29, 0.65, 5.5, 6.7, 7.5], "optB88-vdW": [0.25, 0.57, 6.3, 7.4, 8.1], "RPBE": [0.37, 0.7, 5.0, 6.3, 7.2], "bonds_at_the_saddle": "Cl–Si 2.30 Å", "log10_prefactor": 12.4}, {"step": "SiCl2* → SiCl2(g)", "times": "3", "rev-vdW-DF2": [2.21, 2.21, -5.4, -1.5, 1.2], "r²SCAN+rVV10": [2.61, 2.61, -9.7, -5.1, -1.8], "optB88-vdW": [2.17, 2.17, -5.0, -1.2, 1.4], "RPBE": [1.48, 1.48, 2.4, 4.9, 6.7], "log10_prefactor": 17.9}, {"step": "W* → W(s)", "reaction_energy_eV": {"rev-vdW-DF2": -1.45, "r²SCAN+rVV10": -1.53, "optB88-vdW": -1.44, "RPBE": -1.31}}]}, {"dose": "SiH3N(CH3)2", "sum": "W(s) + 5 SiH3N(CH3)2(g) → WSi2(s) + 5 HN(CH3)2(g) + 5 H2(g) + 3 Si*", "steps": [{"step": "SiH3N(CH3)2(g) → SiH3N(CH3)2*", "times": "5", "rev-vdW-DF2": [-1.31, 0.0, 5.0, 4.9, 4.9], "r²SCAN+rVV10": [-1.43, 0.0, 5.0, 4.9, 4.9], "optB88-vdW": [-1.33, 0.0, 5.0, 4.9, 4.9], "RPBE": [-0.24, 0.0, 1.5, 1.3, 1.2]}, {"step": "SiH3N(CH3)2* → SiH2N(CH3)2* + H*", "times": "5", "rev-vdW-DF2": [-1.08, 0.35, 8.9, 9.4, 9.7], "r²SCAN+rVV10": [-1.2, 0.39, 8.4, 9.0, 9.4], "optB88-vdW": [-1.0, 0.41, 8.2, 8.8, 9.2], "RPBE": [-1.12, 0.39, 8.5, 9.1, 9.5], "bonds_at_the_saddle": "Si–H 1.71 Å", "log10_prefactor": 12.4}, {"step": "SiH2N(CH3)2* → SiHN(CH3)2* + H*", "times": "5", "rev-vdW-DF2": [-0.09, 0.53, 8.1, 9.0, 9.6], "r²SCAN+rVV10": [-0.24, 0.51, 8.4, 9.2, 9.8], "optB88-vdW": [0.0, 0.59, 7.5, 8.5, 9.2], "RPBE": [-0.12, 0.53, 8.1, 9.0, 9.7], "bonds_at_the_saddle": "Si–H 2.06 Å", "log10_prefactor": 13.7}, {"step": "SiHN(CH3)2* → N(CH3)2* + SiH*", "times": "5", "rev-vdW-DF2": [-0.02, 0.07, 12.4, 12.6, 12.6], "r²SCAN+rVV10": [-0.01, 0.11, 12.1, 12.2, 12.4], "optB88-vdW": [-0.14, 0.06, 12.5, 12.6, 12.7], "RPBE": [-0.23, 0.0, 13.0, 13.1, 13.1], "bonds_at_the_saddle": "N–Si 2.49 Å", "log10_prefactor": 13.2}, {"step": "SiH* → Si* + H*", "times": "5", "rev-vdW-DF2": [-0.42, 0.31, 10.1, 10.7, 11.0], "r²SCAN+rVV10": [-0.38, 0.47, 8.4, 9.3, 9.8], "optB88-vdW": [-0.35, 0.35, 9.7, 10.3, 10.7], "RPBE": [-0.48, 0.28, 10.4, 10.9, 11.2], "bonds_at_the_saddle": "Si–H 2.09 Å", "log10_prefactor": 13.4}, {"step": "N(CH3)2* + H* → HN(CH3)2*", "times": "5", "rev-vdW-DF2": [0.45, 1.42, -2.3, 0.3, 2.1], "r²SCAN+rVV10": [0.47, 1.55, -3.6, -0.8, 1.1], "optB88-vdW": [0.53, 1.51, -3.2, -0.4, 1.5], "RPBE": [0.55, 1.57, -3.8, -1.0, 1.0], "bonds_at_the_saddle": "N–H 1.53 Å", "log10_prefactor": 12.8}, {"step": "HN(CH3)2* → HN(CH3)2(g)", "times": "5", "rev-vdW-DF2": [1.44, 1.44, 2.7, 5.1, 6.8], "r²SCAN+rVV10": [1.62, 1.62, 0.8, 3.6, 5.5], "optB88-vdW": [1.45, 1.45, 2.6, 5.0, 6.7], "RPBE": [0.7, 0.7, 10.6, 11.6, 12.4], "log10_prefactor": 17.8}, {"step": "1/2 W(s) + Si* → 1/2 WSi2(s)", "times": "2", "reaction_energy_eV": {"rev-vdW-DF2": -0.52, "r²SCAN+rVV10": -0.62, "optB88-vdW": -0.48, "RPBE": -0.51}}, {"step": "2 H* → H2*", "times": "5", "rev-vdW-DF2": [1.08, 1.73, -4.5, -1.4, 0.8], "r²SCAN+rVV10": [1.31, 1.92, -6.5, -3.0, -0.6], "optB88-vdW": [1.08, 1.8, -5.2, -2.0, 0.3], "RPBE": [1.06, 1.8, -5.1, -1.9, 0.3], "bonds_at_the_saddle": "H–H 0.95 Å", "log10_prefactor": 13.8}, {"step": "H2* → H2(g)", "times": "5", "rev-vdW-DF2": [0.06, 0.06, 11.3, 11.2, 11.2], "r²SCAN+rVV10": [0.06, 0.06, 11.4, 11.3, 11.2], "optB88-vdW": [0.08, 0.08, 11.1, 11.1, 11.1], "RPBE": [-0.02, 0.0, 12.2, 12.0, 11.8], "log10_prefactor": 11.8}]}]}, "competing_reactions": {"fastest_steps_of_each_reactant_and_ligand": {"WCl6*": [{"step": "WCl6* → WCl5* + Cl*", "values": "as above"}, {"step": "WCl6* + SiH3* → WCl5* + SiH3Cl*", "note": "Its lowest proposed path had no saddle. Any further barrier is the height of a pose on that path over the lowest one.", "rev-vdW-DF2": [-0.33, 0.17, 9.2, 9.5, 9.7], "r²SCAN+rVV10": [-0.21, 0.11, 9.8, 10.0, 10.1], "optB88-vdW": [-0.19, 0.28, 8.0, 8.5, 8.8], "RPBE": [0.21, 0.29, 7.9, 8.4, 8.7], "log10_prefactor": 11.0}, {"step": "WCl6* + Si* → WCl5* + SiCl*", "rev-vdW-DF2": [-1.02, 0.76, 4.7, 6.1, 7.1], "r²SCAN+rVV10": [-1.08, 0.78, 4.5, 6.0, 7.0], "optB88-vdW": [-0.95, 0.7, 5.4, 6.7, 7.6], "RPBE": [-0.5, 0.72, 5.1, 6.5, 7.4], "bonds_at_the_saddle": "W–Cl 4.19 Å, Cl–Si 2.25 Å", "log10_prefactor": 12.8}, {"step": "WCl6* → WCl6(g)", "rev-vdW-DF2": [2.27, 2.27, -7.6, -3.6, -0.8], "r²SCAN+rVV10": [2.83, 2.83, -13.6, -8.5, -5.0], "optB88-vdW": [2.41, 2.41, -9.2, -4.9, -1.9], "RPBE": [1.3, 1.3, 2.7, 4.9, 6.4], "log10_prefactor": 16.3}], "SiH3N(CH3)2*": [{"step": "SiH3N(CH3)2* → SiH2N(CH3)2* + H*", "values": "as above"}, {"step": "SiH3N(CH3)2* → N(CH3)2* + SiH3*", "rev-vdW-DF2": [-0.57, 0.61, 6.3, 7.4, 8.2], "r²SCAN+rVV10": [-0.62, 0.7, 5.3, 6.6, 7.4], "optB88-vdW": [-0.61, 0.64, 5.9, 7.1, 7.9], "RPBE": [-0.98, 0.63, 6.1, 7.2, 8.0], "bonds_at_the_saddle": "N–Si 2.19 Å", "log10_prefactor": 12.7}, {"step": "SiH3N(CH3)2* → SiH3N(CH3)2(g)", "rev-vdW-DF2": [1.31, 1.31, 5.0, 7.2, 8.7], "r²SCAN+rVV10": [1.43, 1.43, 3.8, 6.2, 7.9], "optB88-vdW": [1.33, 1.33, 4.8, 7.0, 8.6], "RPBE": [0.24, 0.24, 13.0, 13.1, 13.1], "log10_prefactor": 18.8}]}, "the_precursor_alone": {"about": "One dose and purge of the precursor on the clean face at 400 °C, in rev-vdW-DF2's simulation.", "gases_given_off_less_taken_up_per_nm2": {"WCl6(g)": -40, "WCl5(g)": 37, "SiCl2(g)": 6.7, "Cl2(g)": 4.3, "SiCl4(g)": 3.3, "WCl4(g)": 2.8}, "left_on_each_nm2": {"Cl*": 8.0}, "doubt": "For its gases to leave at 400 °C, the model's crowding has to weaken their binding: Cl2's by at least 2.6 eV and WCl4's by at least 2.9 eV. On a real face they may stay, or react in another way.", "one_of_its_routes": "WCl6(g) → WCl5(g) + 1/2 Cl2(g)", "steps": [{"step": "WCl6(g) → WCl6*", "values": "as above"}, {"step": "WCl6* → WCl5* + Cl*", "values": "as above"}, {"step": "WCl5* → WCl5(g)", "rev-vdW-DF2": [2.9, 2.9, -11.9, -6.7, -3.0], "r²SCAN+rVV10": [3.2, 3.2, -15.0, -9.3, -5.3], "optB88-vdW": [2.88, 2.88, -11.7, -6.5, -2.9], "RPBE": [1.32, 1.32, 5.0, 7.2, 8.8], "log10_prefactor": 18.8}, {"step": "2 Cl* → Cl2(g)", "times": "1/2", "note": "No minimum was found for Cl2*, whose pieces stand for it.", "rev-vdW-DF2": [4.8, 4.8, -35.3, -26.5, -20.4], "r²SCAN+rVV10": [5.24, 5.24, -40.0, -30.4, -23.7], "optB88-vdW": [4.87, 4.87, -36.0, -27.1, -20.9], "RPBE": [4.39, 4.39, -30.9, -22.9, -17.3], "log10_prefactor": 15.7}]}, "by_thermodynamics": {"about": "Each reactant's most favourable overall reaction by itself or with the film, whatever its rate, among the calculated solids and this network's gases, by rev-vdW-DF2's free energy at 300 °C.", "WCl6": {"reaction": "3/4 WSi2(s) + WCl6(g) → 7/4 W(s) + 3/2 SiCl4(g)", "electronic energy, and free energy at 200, 300 and 400 °C with each gas at 1 bar, in eV": {"rev-vdW-DF2": [-2.45, -2.86, -2.95, -3.03], "r²SCAN+rVV10": [-2.82, -3.24, -3.32, -3.4], "optB88-vdW": [-2.51, -2.92, -3.01, -3.09], "RPBE": [-2.68, -3.1, -3.18, -3.26]}, "agreement": "The functionals agree on the sign at 300 °C, where they differ by up to 0.37 eV, or 12% of its mean size."}, "SiH3N(CH3)2": {"reaction": "7/12 WSi2(s) + SiH3N(CH3)2(g) → 1/4 Si3N4(s) + 17/12 SiC(s) + 7/12 WC(s) + 9/2 H2(g)", "electronic energy, and free energy at 200, 300 and 400 °C with each gas at 1 bar, in eV": {"rev-vdW-DF2": [-1.58, -3.85, -4.18, -4.51], "r²SCAN+rVV10": [-1.62, -3.89, -4.21, -4.55], "optB88-vdW": [-1.8, -4.07, -4.4, -4.74], "RPBE": [-0.4, -2.67, -3.0, -3.33]}, "agreement": "The functionals agree on the sign at 300 °C, where they differ by up to 1.40 eV, or 35% of its mean size."}}, "decomposition_in_the_gas": {"method": "Single points in Gaussian bases in our DFT code, on PBE0-D3(BJ) structures, for the single steps that a search with the learned potential OrbMol-v2 found likeliest. Saddles have transition-state theory's rates, and bonds that break without one a ceiling, from rejoining at every collision. The rates are for 10 Pa of the vapour in 100 Pa of N2, and are forward ones alone, so less is lost where the products rejoin. Surfaces, chains and routes of several steps aren't counted, and can be far faster. Against 5 measured rates of silanes' and aluminium alkyls' eliminations at high pressure, the rates were off by a mean factor of 18.1 in ωB97M-V, 19.8 in PBE0-D3(BJ) and 86.0 in r²SCAN-D4. As free-energy barriers, in ωB97M-V, 8 differences between them of over 0.2 eV (0.68 on average) were 29% off, and 100% had the right sign. So ωB97M-V missed our pass mark (tenfold, with differences under 50% off and 85% right in sign). No transition metal's rate was checked, nor the slowing at low pressure. These rates aren't in the simulation.", "WCl6": {"fastest_at_400_°C": "WCl6 → WCl5 + Cl", "log10 of a ceiling on the calculated channels' forward rate per second at 200, 300 and 400 °C": {"ωB97M-V": [-2.4, 0.5, 2.3], "PBE0-D3(BJ)": [-5.5, -1.7, 0.7], "r²SCAN-D4": [-8.5, -4.0, -1.0], "ωB97M(2)": [-4.7, -1.1, 1.1], "CCSD(T)": [-3.7, -0.4, 1.6]}}, "SiH3N(CH3)2": {"fastest_at_400_°C": "SiH3N(CH3)2 → SiHN(CH3)2 + H2", "log10 of the calculated channels' forward rate per second at 200, 300 and 400 °C": {"ωB97M-V": [-14.8, -9.8, -6.3], "PBE0-D3(BJ)": [-13.4, -8.7, -5.3], "r²SCAN-D4": [-12.9, -8.3, -4.9], "ωB97M(2)": [-15.8, -10.6, -7.0], "CCSD(T)": [-15.0, -10.0, -6.5]}}}}, "simulated_growth": {"about": "Simulated every 25 °C. Growth is the metal's atoms a nm² in the last cycle, and counts from 0.15. It's unlimited, as in chemical vapour deposition, if it's over 30 or if a dose of the precursor by itself still deposits over a quarter as much after 200 to 1,900 s of it, on the shared steps, which lack any traps or routes that this cycle's add. That deposit may then still be changing, by tenfold or more. What one reactant deposits otherwise is named at about that share, and etching is a net loss of the metal. Such rates assume an endless supply of gas. Self-limited growth needn't be saturated, since the cycle may clear the residues that stop a reactant by itself. A window is where growth is self-limited, the metal's share of the deposit is within 9 at.% of the film's, the precursor doesn't go on depositing with its residues, and no foreign solid is named. One is named only if it's favoured at the end of every dose (in unlimited growth, of the precursor's), among the elements and the incomplete set of compounds, nearly all binary, that were calculated. The face also has to hold over one atom a nm² of each of its foreign elements, even if only in whole ligands, so a solid may be favoured within a window too. Of several, the one that gains most for each of its atoms is named, though another may be more stable. Where the cycles swing, and no solid passes that test in all of them, one that passes it in over half of them is named. All four functionals put every checked deposition from a halide, a carbonyl or RuO4 too far uphill, by about half of its enthalpy's mean size, so a lack of growth, or etching, may be false even where they agree.", "doubt": "Up to 400 °C the film is etched as WCl5 in only some functionals (325 °C in RPBE), so that may be their error. Up to 400 °C the film is etched as WCl4 in only some functionals (350 to 400 °C in RPBE), so that may be their error. Whether the film grows up to 400 °C in rev-vdW-DF2 is reversed if a metal atom can join or leave the film with one halogen, as at a kink. In rev-vdW-DF2 at 225 to 400 °C a dose converts or removes nearly all of the main solid in the one layer within reach, so with a deeper reach it might go on. Near or below the simulated amounts of Cl* and Si*, DFT's layers rebuild the face or react, so their saturation is unsure, and a real face may go on reacting. Whether rev-vdW-DF2 has a window rests on which adsorbates are assumed to crowd each other.", "rev-vdW-DF2": {"outcomes": {"50 to 100 °C": "no growth of WSi2, with solid WCl3 favoured", "125 to 150 °C": "no growth of WSi2, with solid WCl2 favoured", "175 to 200 °C": "no growth of WSi2", "225 °C": "no growth of WSi2; a dose converts or removes nearly all of the main solid within reach, so the amounts may depend on that assumed depth", "250 to 500 °C": "self-limited growth; a dose converts or removes nearly all of the main solid within reach, so the amounts may depend on that assumed depth", "525 to 650 °C": "etching; a dose converts or removes nearly all of the main solid within reach, so the amounts may depend on that assumed depth"}, "°C": [100, 150, 200, 250, 300, 350, 400], "W in a cycle": [0, 0, 0, 0.45, 0.79, 1.5, 2.6], "Si in a cycle": [0, 0, 0, 0.91, 1.6, 3.0, 5.3], "W from the precursor alone": [0, 0, 0, 0, 0, -0.0059, -0.21], "where_the_film_loses_almost_only_Si,_which_can't_last": "50 to 75 °C", "where_the_layer_swings_from_cycle_to_cycle_so_that_the_last_ones'_mean_is_given": "225 °C", "at_225_°C_where_the_cycles_give_no_growth": {"left_on_each_nm2": {"H*": 9.4, "Cl*": 4.8, "Si*": 4.4, "SiHCl*": 0.71}}}, "r²SCAN+rVV10": {"outcomes": {"50 °C": "no growth of WSi2, with solid WCl4 favoured", "75 to 100 °C": "no growth of WSi2, with solid WCl3 favoured", "125 °C": "no growth of WSi2, with solid WCl2 favoured", "150 °C": "no growth of WSi2, with solid WCl4 favoured", "175 °C": "no growth of WSi2, with solid WCl2 favoured", "200 to 250 °C": "no growth of WSi2", "275 to 350 °C": "no growth of WSi2; a dose converts or removes nearly all of the main solid within reach, so the amounts may depend on that assumed depth", "375 to 425 °C": "self-limited growth; a dose converts or removes nearly all of the main solid within reach, so the amounts may depend on that assumed depth", "450 °C": "no growth of WSi2; a dose converts or removes nearly all of the main solid within reach, so the amounts may depend on that assumed depth", "475 °C": "etching; a dose converts or removes nearly all of the main solid within reach, so the amounts may depend on that assumed depth", "500 to 525 °C": "no growth of WSi2; a dose converts or removes nearly all of the main solid within reach, so the amounts may depend on that assumed depth", "550 to 650 °C": "etching; a dose converts or removes nearly all of the main solid within reach, so the amounts may depend on that assumed depth"}, "°C": [100, 150, 200, 250, 300, 350, 400], "W in a cycle": [0, 0, 0, 0, 0, 0.079, 0.23], "Si in a cycle": [-0.1, 0, 0, 0, 0, 0.16, 0.46], "W from the precursor alone": [0, 0, 0, 0, 0, 0, -0.024], "still_changing_in_the_last_cycle": "125 °C", "where_the_film_loses_almost_only_Si,_which_can't_last": "75 to 100 °C", "at_350_°C_where_the_cycles_give_no_growth": {"left_on_each_nm2": {"Si*": 15, "Cl*": 4.6, "H*": 1.9}, "most_limiting_step": "WCl* → W* + Cl*, in the dose and purge of WCl6. Its barrier on the bare face is 1.53 eV. Made ten times faster both ways, it raises the growth a few cycles later from 0.079 to 0.24, the most of 29 tried that pile up no residue. Over the last 20 of 200 more cycles the mean growth is 0.24 with that haste, and 0.079 without. It makes a bare adatom, which real growth may not need."}}, "optB88-vdW": {"outcomes": {"50 °C": "no growth of WSi2", "75 to 150 °C": "no growth of WSi2, with solid WCl4 favoured", "175 °C": "no growth of WSi2, with solid WCl2 favoured", "200 °C": "no growth of WSi2", "225 °C": "no growth of WSi2; a dose converts or removes nearly all of the main solid within reach, so the amounts may depend on that assumed depth", "250 to 525 °C": "self-limited growth; a dose converts or removes nearly all of the main solid within reach, so the amounts may depend on that assumed depth", "550 to 650 °C": "etching; a dose converts or removes nearly all of the main solid within reach, so the amounts may depend on that assumed depth"}, "°C": [100, 150, 200, 250, 300, 350, 400], "W in a cycle": [0, 0, 0, 0.15, 0.63, 1.4, 2.4], "Si in a cycle": [0, 0, 0, 0.31, 1.2, 2.9, 4.7], "W from the precursor alone": [0, 0, 0, 0, 0, 0, -0.07], "still_changing_in_the_last_cycle": "75 °C", "at_225_°C_where_the_cycles_give_no_growth": {"left_on_each_nm2": {"H*": 9.6, "Cl*": 4.7, "SiCl2N(CH3)2*": 1.4, "SiCl3*": 0.64}}}, "RPBE": {"outcomes": {"50 to 125 °C": "no growth of WSi2", "150 to 175 °C": "no growth of WSi2, with solid WCl2 favoured", "200 to 300 °C": "no growth of WSi2", "325 to 400 °C": "etching", "425 to 650 °C": "etching; a dose converts or removes nearly all of the main solid within reach, so the amounts may depend on that assumed depth"}, "°C": [100, 150, 200, 250, 300, 350, 400], "W in a cycle": [0, 0, 0, -0.0053, -0.1, -0.36, -2.1], "Si in a cycle": [-0.014, 0, 0, -0.011, -0.2, -0.72, -4.2], "W from the precursor alone": [0, 0, 0, 0, -0.045, "etches all within reach", "etches all within reach"], "where_the_film_loses_almost_only_Si,_which_can't_last": "100 to 125 °C", "at_300_°C_where_the_cycles_give_no_growth": {"left_on_each_nm2": {"Cl*": 4.8, "H*": 1.1}}}, "rev-vdW-DF2, if every adsorbate crowds every other": {"50 to 175 °C": "no growth of WSi2, with solid WCl4 favoured", "200 to 350 °C": "no growth of WSi2, with solid WCl3 favoured", "375 to 475 °C": "etching", "500 to 650 °C": "etching; a dose converts or removes nearly all of the main solid within reach, so the amounts may depend on that assumed depth"}, "rev-vdW-DF2, if a metal atom can join or leave the film with one halogen, as at a kink": {"50 °C": "no growth of WSi2", "75 to 100 °C": "etching", "125 to 650 °C": "etching; a dose converts or removes nearly all of the main solid within reach, so the amounts may depend on that assumed depth"}}, "one_simulated_cycle": {"about": "Cycle 100 of rev-vdW-DF2's simulation at 325 °C, on each nm². Only the largest amounts are given.", "doses": [{"dose": "WCl6", "gases_given_off_less_taken_up": {"WCl6(g)": -58, "WCl5(g)": 54, "SiCl2(g)": 20, "SiCl4(g)": 4.9, "WCl4(g)": 3.1, "HCl(g)": 1.1, "Cl2(g)": 0.27}, "left_after_its_purge": {"Cl*": 9.6, "N*": 0.065}, "change_in_solids": {"W(s)": 6.0, "WSi2(s)": -5.0}}, {"dose": "SiH3N(CH3)2", "gases_given_off_less_taken_up": {"H2(g)": 48, "SiH3N(CH3)2(g)": -30, "CH3NCH2(g)": 22, "HN(CH3)2(g)": 7.8, "SiH3Cl(g)": 1.6, "SiCl2(g)": 1.5, "HCl(g)": 0.63}, "left_after_its_purge": {"Si*": 14, "Cl*": 3.9, "H*": 1.1, "N*": 0.065}, "change_in_solids": {"WSi2(s)": 6.0, "W(s)": -6.0}}]}, "simulated_window_up_to_400_°C": {"rev-vdW-DF2": "250 to 400 °C", "r²SCAN+rVV10": "375 to 400 °C", "optB88-vdW": "250 to 400 °C", "RPBE": "none", "agreement": "The functionals disagree on whether there is one.", "rev-vdW-DF2, if every adsorbate crowds every other": "none", "rev-vdW-DF2, if a metal atom can join or leave the film with one halogen, as at a kink": "none", "caveat": "Within rev-vdW-DF2's window, a long dose of the precursor by itself favours solid WCl3. It might go on decomposing on that solid, which the model can't show, so a real window may end far lower.", "solids_within_a_cycle": "At 325 °C rev-vdW-DF2 favours solid WCl3 after WCl6, by 0.14 eV an atom. The model keeps such atoms on top, for another dose to remove, so a real film may be less pure, or that solid."}}